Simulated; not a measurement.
{"formula": "Y2Ni2Au", "space_group": "Cmmm", "property": "electric field gradients and quadrupole couplings", "method": {"name": "r²SCAN", "program": "our DFT code", "known_error": "These runs use's own PAW data, which differ from the ground state's."}, "notes": ["The gradients are for atoms at rest. Vzz is the tensor's principal value of largest size. A coupling is the size of eQVzz/h, for the isotope's tabulated quadrupole moment Q (Stone, IAEA, INDC(NDS)-0833, 2021).", "Spin–orbit coupling is left out, which can move the gradients at and beside Au. In our tests it moved some heavy elements' by next to nothing, and Bi's in Bi₂Se₃ by over half."], "caution": "Some of these results are doubtful; see the notes after them.", "structure": {"cell": {"a": 3.803, "b": 13.628, "c": 3.67}, "sites": [["Y", "4i", 0, 0.13, 0], ["Ni", "4j", 0, 0.3009, 0.5], ["Au", "2c", 0.5, 0, 0.5]], "relaxed_in": "r²SCAN", "starting_structure": "a calculated one from the Alexandria database"}, "values": {"sites": {"Y": {"Vzz_1e21_V_per_m2": 4.17, "asymmetry": 0.9}, "Ni": {"Vzz_1e21_V_per_m2": 4.7, "asymmetry": 0.69, "isotope": "61Ni", "quadrupole_coupling_size_MHz": 18.4, "highest_NQR_line_MHz": 9.92}, "Au": {"Vzz_1e21_V_per_m2": -30.6, "asymmetry": 0.19, "Vzz_axis": "along b (towards a neighbouring Ni)", "isotope": "197Au", "quadrupole_coupling_size_MHz": 405, "highest_NQR_line_MHz": 203}}}, "ground_state": {"method": "r²SCAN", "program": "our DFT code", "energy_above_hull_meV_per_atom": 17, "magnetic_order": "none"}, "notes_on_the_results": {"notes": ["By Löwdin's projections in our DFT code, Au's d orbitals hold 9.62 electrons, and dxy + dx²−y² − (dxz + dyz)/2 − dz² is +0.04, with z along the axis of Vzz. These counts move charge from anions to cations, so they compare only between sites with like neighbours, and to about 0.03 electron. A positive imbalance makes Vzz more positive, but uneven p orbitals, which aren't counted, often outweigh it.", "The gradient at Au is less sure than the known error says. Those of linear gold(I) were 11 to 38% too small, and those of square-planar gold(III) up to 1.9 mm/s off, most of all where the measured one is near zero.", "The gradient at Ni is less sure than the known error says. In our repeats of gradients over 0.3 × 10²¹ V/m² that passed our other checks, our DFT code's and VASP's sizes differed by over a quarter at 17 of 48 sites of Ni, against 4% of the sites of most other elements.", "At Y and Ni, a coarser mesh of k-points may change the gradient by up to a quarter, or by 0.04 × 10²¹ V/m² where it is small.", "Where the asymmetry is near 1, Vzz's sign and axis say little."]}, "run_times": {"this_property": ["Our DFT code, r²SCAN single point with electric field gradients (5 atoms, 3,960 k-points): 34 s on 4 vCPUs (AMD EPYC).", "Our DFT code, r²SCAN single point with electric field gradients on a coarser k-mesh as a check (5 atoms, 1,944 k-points): 45 s on 4 vCPUs (Intel Xeon).", "Our DFT code, r²SCAN single point (5 atoms, 896 k-points): 37 s on 4 vCPUs (AMD EPYC).", "Together these used 7.7 vCPU-minutes."]}}